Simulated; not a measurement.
{"material": "amorphous SiO₂/largely crystalline HfO₂ with an oxide layer of 50% Tm and 50% Y", "family": "dipole layers between amorphous silica and largely crystalline hafnia", "design": {"dopant": "Y", "codopant": "Tm", "share": 50}, "added_cations_1e14_per_cm2": {"Tm": 3.63, "Y": 3.63}, "method": "Learned potentials made this structure. NEP89 quenched the two films, and PET-MAD relaxed them, and then, with every mass set to 25 u, melted the middle of the stack at 5000 K, held it at 3200 K for 4.5 ps, cooled it to 1400 K in 9 ps and then to 100 K, and relaxed it. r²SCAN in our DFT code at 500 eV (PAW, Γ point, dipole correction) then relaxed it for up to 12 steps, towards 0.12 eV/Å. Atoms tagged 0 stayed where the potentials put them, and those tagged 2 moved as one body. The undoped stacks' and crystalline oxides' values were calculated beforehand in our DFT code, with the same PAW files. A threshold shift is the vacuum step of a blank, which is the same stack with a layer of HfO₂, less this stack's. The learned potential is poor for open 4f shells, so it melted Lu in place of Tm, and only the DFT relaxation tells the two apart. There Tm is trivalent, with its 4f electrons held in the core, so their levels are left out of the gap.", "check_against_measurements": "This method missed its check: for six elements, differences between mean shifts were 0.32 V off, where 0.25 was allowed and predicting no change gives 0.44. That supports a large change's direction, and not its size. The other quantities are unchecked. No measured shift was compared for Tm. Measured with Y alone, in other stacks: −0.14 V for 0.1 nm of its oxide, and −0.22 V for 0.7 nm (Zheng et al., IEEE Transactions on Electron Devices, 2022).", "limits": "There is no silicon channel, gate metal or fixed charge, and the layer was put at the interface by hand. The potentials have no explicit long-range electrostatics. PET-MAD's energies favour large dipoles more than r²SCAN's do, so it probably exaggerates differences between layers. The slab's free faces can set its gap. The melt's height is fixed by an assumed volume for each oxide, which the added thickness mostly repeats.", "note": "This is one small glass. Its step scatters from glass to glass by 0.6 to 1.2 V, depending on the layer, so only the mean of many is a prediction. A state's shares are as our DFT code divides it among the atoms, and another division would give other shares.", "caution": "Some of these results are doubtful; see the notes after them.", "zero_of_the_shifts": "The blank only adds HfO₂ to HfO₂, which should shift nothing, yet its vacuum step lies 0.26 ± 0.05 V from that of the stack with no layer, for an unknown cause. So the zero of these shifts is unsure by about that much, and those from the blank were mostly more negative than the measured ones.", "threshold_shift_of_all_cells_V": {"mean": -0.305, "standard_error": 0.077, "cells": 127, "mean_from_the_stack_with_no_layer": -0.043}, "r2SCAN": {"vacuum_step_hafnia_less_silica_eV": -0.587, "slab_gap_eV": 4.226, "highest_filled_state_shares": {"Si": 0.0, "O": 0.95, "Hf": 0.04, "Tm": 0.0, "Y": 0.01}, "lowest_empty_state_shares": {"Si": 0.0, "O": 0.45, "Hf": 0.55, "Tm": 0.0, "Y": 0.0}, "threshold_shift_V": -0.939, "largest_force_left_eV_per_angstrom": 0.07, "dopants": {"Tm": {"effective_coordination_number": 5.82, "oxygen_bond_angstrom": 2.213, "share_of_its_oxygens_on_Si": 0.27, "share_of_its_oxygens_on_Hf": 0.64}, "Y": {"effective_coordination_number": 5.69, "oxygen_bond_angstrom": 2.313, "share_of_its_oxygens_on_Si": 0.28, "share_of_its_oxygens_on_Hf": 0.61}}, "Si_O_Si_bridges": 44, "oxygens_on_one_Si": 8, "O_O_bonds": 0}, "structure_from_the_learned_potentials": {"cell_angstrom": [10.5, 10.5, 29.0], "elements": "Si Si O O Si O Si O Si Si O O O O O O Si O O Si O O Si O O O O O Si O O O O Si O O Si Si O O Si O Si Si O O Si Si O O O O O O Si O O O O O O O Si O O Si O Si Si O O Si O O O Hf Hf O Hf Hf O Hf Hf O O O O O O Hf O O O O O O O O O Hf Hf O O O Hf Hf O O O Hf O O O O Hf O Hf O O Hf Hf O Hf Hf Hf Hf O O O O O Hf O Hf O O O O O Hf O O O Hf Tm Tm O O Y Y O O O O O O O O Tm Y O Tm O Y", "tags": "10101111000111100010000110110000000110011110001110101001110001100001000111221222111212212211122122212112111212222121112212112121112222112121112211111111111111111111", "positions_angstrom": [[10.022, 5.078, 11.137], [3.743, 7.962, 6.209], [0.079, 7.748, 13.059], [6.683, 7.696, 8.104], [7.436, 5.166, 13.181], [1.343, 7.877, 9.529], [6.696, 8.488, 11.243], [2.703, 5.622, 9.284], [7.82, 4.75, 7.262], [2.595, 2.684, 7.538], [5.491, 1.182, 6.375], [4.164, 0.324, 13.363], [6.174, 4.327, 12.592], [2.825, 2.015, 14.887], [6.586, 9.627, 10.054], [7.615, 5.301, 8.78], [2.109, 6.927, 8.518], [10.08, 1.79, 8.374], [3.868, 5.694, 12.58], [6.416, 6.373, 8.988], [4.412, 10.348, 8.337], [3.906, 3.559, 7.857], [4.159, 0.345, 6.801], [8.043, 8.568, 12.164], [6.442, 7.012, 10.518], [9.396, 4.462, 7.098], [1.981, 1.226, 12.494], [4.553, 0.401, 10.83], [6.806, 7.455, 6.492], [1.114, 6.364, 7.386], [6.284, 1.548, 8.872], [2.072, 2.208, 8.974], [2.573, 7.153, 5.356], [4.028, 4.717, 8.978], [5.128, 5.672, 8.325], [10.466, 3.864, 10.079], [10.208, 7.874, 9.566], [6.64, 1.864, 7.306], [7.368, 5.939, 6.236], [3.936, 3.007, 12.712], [0.382, 1.165, 12.342], [8.6, 4.996, 11.99], [9.673, 8.814, 12.267], [9.496, 8.738, 6.564], [3.752, 9.564, 5.909], [1.523, 3.654, 6.865], [3.27, 1.7, 13.366], [0.491, 2.392, 9.557], [4.543, 4.204, 10.434], [0.493, 5.216, 5.169], [6.858, 6.544, 13.851], [6.892, 3.44, 7.029], [10.27, 2.097, 13.522], [9.544, 8.254, 8.125], [1.056, 6.641, 5.794], [9.861, 6.408, 10.184], [9.946, 9.007, 10.664], [0.122, 1.425, 10.798], [3.296, 7.754, 7.773], [2.926, 1.389, 6.648], [8.011, 1.134, 6.909], [10.146, 10.292, 12.884], [4.612, 4.364, 12.085], [10.473, 7.84, 5.612], [5.292, 7.533, 5.876], [9.605, 1.288, 6.88], [10.063, 10.273, 6.499], [5.49, 0.238, 9.513], [0.107, 3.94, 6.161], [7.954, 8.522, 6.022], [10.096, 2.412, 5.772], [4.179, 9.841, 12.032], [1.159, 2.232, 20.167], [1.444, 7.217, 17.909], [1.894, 4.014, 22.014], [8.614, 0.513, 23.396], [5.105, 2.47, 18.476], [4.612, 7.519, 21.821], [3.367, 0.516, 23.406], [6.028, 2.265, 22.296], [6.414, 2.106, 20.114], [7.805, 7.54, 19.991], [0.019, 0.646, 15.26], [9.865, 4.018, 21.81], [1.932, 1.126, 17.91], [9.864, 0.516, 21.814], [4.663, 2.269, 23.772], [1.657, 10.134, 15.574], [4.613, 0.519, 21.818], [0.781, 5.766, 22.296], [9.177, 4.17, 17.964], [4.611, 2.029, 16.627], [8.854, 2.136, 19.585], [9.862, 7.517, 21.811], [1.893, 7.517, 22.016], [2.958, 8.855, 11.835], [9.911, 2.268, 23.77], [7.471, 9.266, 23.82], [7.471, 5.761, 23.825], [3.312, 0.517, 16.479], [6.028, 9.266, 22.298], [1.021, 5.816, 20.142], [9.53, 0.636, 17.016], [2.22, 2.266, 23.831], [8.611, 9.225, 17.086], [7.778, 0.438, 19.838], [1.281, 4.15, 18.172], [2.222, 9.266, 23.83], [8.892, 9.175, 19.242], [3.366, 7.516, 23.408], [7.143, 0.515, 22.004], [4.613, 4.023, 21.82], [1.893, 0.516, 22.018], [6.824, 7.431, 18.282], [0.78, 2.265, 22.299], [3.823, 4.094, 18.102], [5.542, 9.12, 17.876], [8.948, 5.909, 19.699], [9.912, 9.262, 23.77], [8.617, 7.512, 23.397], [7.907, 4.023, 19.614], [7.47, 2.263, 23.819], [2.576, 0.694, 19.785], [2.426, 7.468, 19.648], [0.779, 9.265, 22.299], [10.427, 5.782, 18.313], [7.143, 4.016, 22.006], [1.028, 5.375, 15.506], [5.298, 6.253, 16.304], [6.444, 9.258, 20.229], [7.14, 7.513, 22.012], [3.366, 4.015, 23.407], [9.912, 5.763, 23.767], [8.616, 4.013, 23.395], [6.498, 5.764, 20.253], [4.14, 7.901, 18.695], [4.663, 5.766, 23.782], [3.692, 2.401, 19.948], [2.22, 5.766, 23.827], [2.511, 4.076, 19.804], [6.967, 8.602, 16.129], [9.375, 7.138, 17.05], [4.665, 9.268, 23.776], [6.026, 5.763, 22.303], [10.445, 2.323, 18.126], [2.153, 7.001, 12.506], [1.767, 9.337, 20.154], [8.258, 4.622, 14.531], [7.454, 6.269, 16.085], [2.433, 3.833, 16.281], [3.517, 5.774, 20.016], [5.493, 8.83, 12.322], [9.724, 9.23, 15.412], [4.256, 0.237, 18.525], [0.645, 5.101, 12.32], [2.764, 7.492, 14.45], [4.415, 9.361, 16.207], [0.45, 2.642, 15.948], [10.313, 4.15, 14.257], [0.968, 7.756, 15.627], [6.468, 4.021, 18.248], [5.116, 5.882, 18.532], [7.032, 0.096, 18.005], [4.921, 7.655, 14.672]]}, "structure_after_r2SCAN": {"cell_angstrom": [10.5, 10.5, 29.0], "elements": "Si Si O O Si O Si O Si Si O O O O O O Si O O Si O O Si O O O O O Si O O O O Si O O Si Si O O Si O Si Si O O Si Si O O O O O O Si O O O O O O O Si O O Si O Si Si O O Si O O O Hf Hf O Hf Hf O Hf Hf O O O O O O Hf O O O O O O O O O Hf Hf O O O Hf Hf O O O Hf O O O O Hf O Hf O O Hf Hf O Hf Hf Hf Hf O O O O O Hf O Hf O O O O O Hf O O O Hf Tm Tm O O Y Y O O O O O O O O Tm Y O Tm O Y", "tags": "10101111000111100010000110110000000110011110001110101001110001100001000111221222111212212211122122212112111212222121112212112121112222112121112211111111111111111111", "positions_angstrom": [[10.054, 5.048, 11.055], [3.743, 7.962, 6.209], [0.02, 7.685, 12.917], [6.683, 7.696, 8.104], [7.384, 5.086, 13.02], [1.328, 7.837, 9.558], [6.671, 8.509, 11.225], [2.713, 5.634, 9.293], [7.82, 4.75, 7.262], [2.595, 2.684, 7.538], [5.491, 1.182, 6.375], [4.029, 0.373, 13.28], [6.178, 4.228, 12.375], [2.41, 1.931, 14.607], [6.566, 9.622, 10.018], [7.615, 5.301, 8.78], [2.109, 6.927, 8.518], [10.08, 1.79, 8.374], [3.945, 5.762, 12.42], [6.416, 6.373, 8.988], [4.412, 10.348, 8.337], [3.906, 3.559, 7.857], [4.159, 0.345, 6.801], [7.996, 8.65, 12.161], [6.445, 7.017, 10.515], [9.396, 4.462, 7.098], [1.976, 1.344, 12.117], [4.571, 0.469, 10.811], [6.806, 7.455, 6.492], [1.114, 6.364, 7.386], [6.284, 1.548, 8.872], [2.072, 2.208, 8.974], [2.573, 7.153, 5.356], [4.028, 4.717, 8.978], [5.128, 5.672, 8.325], [10.497, 3.85, 10.01], [10.186, 7.844, 9.55], [6.64, 1.864, 7.306], [7.368, 5.939, 6.236], [3.868, 3.101, 12.754], [0.376, 1.152, 12.151], [8.674, 4.888, 11.96], [9.629, 8.817, 12.218], [9.496, 8.738, 6.564], [3.752, 9.564, 5.909], [1.523, 3.654, 6.865], [3.133, 1.742, 13.181], [0.501, 2.378, 9.526], [4.494, 4.105, 10.387], [0.493, 5.216, 5.169], [6.83, 6.493, 13.595], [6.892, 3.44, 7.029], [10.202, 2.093, 13.259], [9.544, 8.254, 8.125], [1.056, 6.641, 5.794], [9.826, 6.37, 10.12], [9.862, 8.977, 10.608], [-0.008, 1.344, 10.642], [3.296, 7.754, 7.773], [2.926, 1.389, 6.648], [8.011, 1.134, 6.909], [10.272, 10.255, 12.747], [4.599, 4.362, 12.006], [10.473, 7.84, 5.612], [5.292, 7.533, 5.876], [9.605, 1.288, 6.88], [10.063, 10.273, 6.499], [5.493, 0.251, 9.502], [0.107, 3.94, 6.161], [7.954, 8.522, 6.022], [10.096, 2.412, 5.772], [4.135, 9.882, 11.958], [0.942, 2.23, 19.729], [1.258, 7.253, 17.506], [1.632, 4.025, 21.533], [8.351, 0.524, 22.915], [4.913, 2.487, 18.002], [4.35, 7.529, 21.339], [3.105, 0.526, 22.924], [5.766, 2.275, 21.814], [6.149, 2.089, 19.646], [7.641, 7.556, 19.561], [-0.086, 0.645, 15.002], [9.602, 4.028, 21.329], [1.727, 1.152, 17.473], [9.601, 0.527, 21.332], [4.401, 2.279, 23.291], [1.478, 10.004, 15.305], [4.35, 0.53, 21.337], [0.518, 5.776, 21.814], [8.964, 4.202, 17.501], [4.379, 2.033, 16.162], [8.595, 2.19, 19.186], [9.6, 7.527, 21.33], [1.631, 7.528, 21.534], [2.941, 8.889, 11.694], [9.649, 2.278, 23.289], [7.209, 9.277, 23.338], [7.208, 5.772, 23.344], [3.138, 0.446, 16.104], [5.766, 9.276, 21.816], [0.797, 5.834, 19.686], [9.388, 0.594, 16.722], [1.958, 2.276, 23.35], [8.376, 9.215, 16.648], [7.557, 0.463, 19.385], [1.098, 4.122, 17.81], [1.959, 9.276, 23.349], [8.669, 9.196, 18.833], [3.103, 7.526, 22.926], [6.88, 0.526, 21.523], [4.351, 4.033, 21.339], [1.63, 0.526, 21.536], [6.639, 7.422, 17.865], [0.518, 2.276, 21.818], [3.636, 4.104, 17.689], [5.355, 9.11, 17.493], [8.758, 5.945, 19.195], [9.65, 9.272, 23.289], [8.354, 7.522, 22.916], [7.707, 4.085, 19.16], [7.207, 2.273, 23.338], [2.369, 0.701, 19.341], [2.216, 7.484, 19.238], [0.517, 9.275, 21.818], [10.29, 5.778, 17.815], [6.881, 4.026, 21.524], [0.728, 5.384, 15.398], [5.128, 6.167, 15.943], [6.212, 9.272, 19.756], [6.877, 7.524, 21.531], [3.103, 4.026, 22.925], [9.649, 5.773, 23.286], [8.354, 4.023, 22.914], [6.308, 5.754, 19.802], [3.935, 7.903, 18.293], [4.4, 5.777, 23.301], [3.488, 2.396, 19.481], [1.957, 5.776, 23.345], [2.33, 4.072, 19.418], [6.733, 8.557, 15.716], [9.19, 7.191, 16.628], [4.402, 9.278, 23.295], [5.763, 5.774, 21.822], [10.226, 2.334, 17.772], [2.119, 6.968, 12.261], [1.541, 9.351, 19.702], [8.06, 4.491, 14.401], [7.296, 6.14, 15.86], [2.245, 3.79, 15.97], [3.3, 5.78, 19.606], [5.442, 8.869, 12.265], [9.468, 9.301, 14.984], [4.042, 0.226, 18.09], [0.705, 5.101, 12.192], [2.618, 7.384, 14.206], [4.234, 9.307, 15.829], [0.194, 2.686, 15.651], [10.119, 4.12, 14.074], [0.758, 7.769, 15.266], [6.282, 4.043, 17.775], [4.893, 5.893, 18.127], [6.822, 0.116, 17.55], [4.811, 7.588, 14.378]]}, "notes_on_the_results": {"known_limit": "Where our DFT code holds a lanthanide's 4f shell in the core, it uses pslibrary's PAW files with an added f projector. That projector was set by agreement with VASP, so a repeat in VASP isn't wholly independent. "}, "run_times": ["melt and quench of 2 cells with the learned potential PET-MAD, 64 runs (164 atoms): 2,358 to 5,002 s each on 4 vCPUs (AMD EPYC, Intel Xeon).", "r²SCAN relaxation in our DFT code, 128 runs (164 atoms): 153 to 1,364 s each on 16 vCPUs (AMD EPYC, Intel Xeon).", "HSE06 single point in our DFT code, 4 runs (164 atoms): 832 to 1,126 s each on 16 vCPUs (AMD EPYC, Intel Xeon)."]}